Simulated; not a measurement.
{"formula": "Cu2CoGa", "space_group": "F-43m", "property": "altermagnetism and spin splitting", "method": {"name": "r²SCAN", "program": "dft", "known_error": "Its classing of a given order agreed with a second analysis for all 137 antiferromagnets in our tests, so it is as sure as the calculated order and structure."}, "notes": ["The remaining notes are on the crystal's structure and ground state.", "r²SCAN puts the magnetic metals Cr, Fe and Co too low in energy beside many of their compounds, so one that has been made can seem unstable, most of all where that element is among its competing phases.", "r²SCAN can give a metal moments that are too large, or that the real one lacks, and can choose the wrong order."], "structure": {"cell": {"a": 5.765}, "sites": [["Cu", "4a", 0, 0, 0], ["Cu", "4c", 0.25, 0.25, 0.25], ["Co", "4b", 0.5, 0.5, 0.5], ["Ga", "4d", 0.75, 0.75, 0.75]], "relaxed_in": "r²SCAN", "starting_structure": "a calculated one from the Open Quantum Materials Database"}, "values": {"is_altermagnet": false, "largest_spin_moment_within_a_sphere_μB": 1.57}, "ground_state": {"method": "r²SCAN", "program": "dft", "energy_above_hull_meV_per_atom": 61, "magnetic_order": "antiferromagnetic"}, "notes_on_the_results": {"notes": ["In the calculated order, spins are opposed in 2/3 of the Co–Co pairs at 4.08 Å and in none at 5.76 Å. The real crystal's pattern can be another.", "It isn't an altermagnet, since a translation takes one spin's atoms to the other's, which makes the two spins' bands the same at every k-point. None of the orders that were searched is one."]}}